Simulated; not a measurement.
{"formula": "Cr3NiPt12", "space_group": "P4/mmm", "property": "Bader charges", "method": {"name": "r²SCAN, with Bader's analysis of the density", "program": "our DFT code", "known_error": "In our tests on over 100 crystals, our DFT code's and VASP's mean charges of an element differed by 0.01 e in the median, and by about 0.3 e at most, in perchlorates, where our DFT code's match a calculation with all the electrons."}, "notes": ["Sites are numbered by element in the order of the structure's list, and are given only where an element's atoms differ by 0.05 e or more.", "A Bader charge is not an oxidation state: in a salt it's usually smaller, and in an alloy it also counts how the atoms share the space.", "Our own script averages the atoms' charges, and gives any maximum of the density on a bond between two like atoms of a non-metal or metalloid to those atoms.", "Electrons between the atoms, as in an electride, count as an atom's unless the density has a maximum there.", "The values leave out spin–orbit coupling.", "The remaining notes are on the crystal's structure and ground state.", "r²SCAN puts the magnetic metals Cr, Fe and Co too low in energy beside many of their compounds, so one that has been made can seem unstable, most of all where that element is among its competing phases.", "A non-collinear magnetic order, of which none was calculated, may be lower.", "r²SCAN can give a metal moments that are too large, or that the real one lacks, and can choose the wrong order."], "structure": {"cell": {"a": 3.892, "c": 15.544}, "sites": [["Cr", "1a", 0, 0, 0], ["Cr", "2g", 0, 0, 0.2528], ["Ni", "1b", 0, 0, 0.5], ["Pt", "1c", 0.5, 0.5, 0], ["Pt", "1d", 0.5, 0.5, 0.5], ["Pt", "2h", 0.5, 0.5, 0.2518], ["Pt", "4i", 0, 0.5, 0.1262], ["Pt", "4i", 0, 0.5, 0.3771]], "relaxed_in": "r²SCAN", "starting_structure": "a guess, made by putting other elements into another crystal's structure, and relaxing or resizing it with learned potentials"}, "values": {"mean_charges_e": {"Cr": 1.19, "Ni": 0.53, "Pt": -0.34}, "charges_of_unlike_sites_e": {"Pt1": -0.4, "Pt2": -0.19, "Pt3": -0.38, "Pt4": -0.39, "Pt5": -0.29}, "mean_basin_volumes_Å3": {"Cr": 9.4, "Ni": 10.0, "Pt": 16.4}}, "ground_state": {"method": "r²SCAN", "program": "our DFT code", "energy_above_hull_meV_per_atom": 2, "magnetic_order": "antiferromagnetic"}, "run_times": {"this_property": ["Our DFT code, r²SCAN single point with Bader charges (32 atoms, 432 k-points, spin-polarised): 9.3 min on 16 vCPUs (Intel Xeon)."]}}